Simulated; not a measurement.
{"formula": "CsZnFe2Cl8", "space_group": "C2/m", "property": "magnetic ground state among collinear orders", "method": {"name": "r²SCAN+U+rVV10 (U = 2.5 eV on Fe)", "program": "dft", "known_error": "On oxides and halides with a U in our tests, it told rightly whether a magnet has a net moment or is an antiferromagnet in 158 of 184, missed measured ordered moments by 0.3 μB on average, and gave an order to 10 of 11 that really have none. Its competing phases and elements may have used any of our builds. Put on one zero, their energies agreed within 0.13 meV per atom in nine of ten, but about one magnetic run in fifty ended in another state."}, "notes": ["The moments are spins alone, and a site's is that within a sphere whose radius is about 0.4 of its atom's shortest bond.", "A label such as Cl1 counts that element's sites, in the structure's order."], "caution": "Some of these results are doubtful; see the notes after them.", "values": {"magnetic_order": "ferromagnetic", "kind_of_order_is_decided_in_this_method": false, "net_moment_μB_per_formula_unit": 9.0, "magnetisation_T": 0.32, "site_moments_μB": {"Fe": 3.71, "Cl1": 0.09, "Cl2": 0.1, "Cl3": 0.08}, "spin_polarisation_at_fermi_level_percent": -100, "whole_band_gap_of_the_insulating_spin_eV": 4.69, "list_of_orders": [{"order": "parallel spins", "energy_meV_per_magnetic_atom": 0}, {"order": "spins opposed in none of the Fe–Fe pairs at 4.67 Å, none at 5.54 Å and all at 5.63 Å", "energy_meV_per_magnetic_atom": 0.6}, {"order": "spins opposed in none of the Fe–Fe pairs at 4.67 Å, half at 5.54 Å and none at 5.63 Å", "energy_meV_per_magnetic_atom": 4.4}, {"order": "spins opposed in none of the Fe–Fe pairs at 4.67 Å, half at 5.54 Å and all at 5.63 Å", "energy_meV_per_magnetic_atom": 4.7}, {"order": "spins opposed in all of the Fe–Fe pairs at 4.67 Å, all at 5.54 Å and none at 5.63 Å", "energy_meV_per_magnetic_atom": 9.2}]}, "structure": {"cell": {"a": 10.184, "b": 6.981, "c": 9.43, "beta": 101.82}, "sites": [["Cs", "2a", 0, 0, 0], ["Zn", "2c", 0, 0, 0.5], ["Fe", "4i", 0.3971, 0, 0.6995], ["Cl", "4i", 0.2356, 0, 0.494], ["Cl", "4i", 0.3267, 0, 0.9073], ["Cl", "8j", 0.0384, 0.2473, 0.6924]], "relaxed_in": "r²SCAN+U+rVV10 (U = 2.5 eV on Fe)", "starting_structure": "a calculated one from the Alexandria database"}, "ground_state": {"method": "r²SCAN+U+rVV10", "program": "dft", "energy_above_hull_meV_per_atom": 101}, "notes_on_the_results": {"notes": ["By their coarse meshes of k-points, the list's energies can be several meV off.", "The polarisation is averaged over about 0.1 eV, and is negative since it favours the minority spin.", "The magnetic order is undecided, since the lowest states are too close to rank with confidence. One of them has opposed spins and no net moment, and the values are for another.", "This is the lowest state found from 19 collinear starts. The list's distances and energies, per Fe, are from rougher runs with fewer k-points, on the structure relaxed from parallel spins. With the full k-points, and relaxed only where that promised a gain, the best other state lies 0.6 meV per Fe higher. The list leaves out further states, from +7.5 up.", "The electrons with a U may settle in several states, and this is the lowest that a search found in this cell.", "The ground state's Fermi level lies about 0.1 eV above a gap of about 1.2 eV, with 1 electron between them for every 12 atoms, and about 0.1 eV below a gap of about 1.4 eV, with 1 hole between them for every 12 atoms. It is a half-metal, with its gap in the majority spin.", "The crystal comes out as a metal with its U, which suits insulators: a U favours moments, and an order of charges or orbitals that would open a gap can be missed."]}}